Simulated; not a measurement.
{"formula": "Mn3Nb(PO4)6", "space_group": "R3", "property": "relaxed structure and formation energy", "method": {"name": "r²SCAN+U (U = 1.7 eV on Mn)", "program": "dft", "known_error": "On oxides and halides with a U in our tests, it missed measured formation enthalpies by 0.03 eV per atom and volumes by 1% on average. Its competing phases and elements may have used any of our builds. Put on one zero, their energies agreed within 0.13 meV per atom in nine of ten, but about one magnetic run in fifty ended in another state."}, "notes": ["The hull is built from a list of measured and predicted phases of these elements, in the same method. Most of those were relaxed by a learned potential and then loosely by DFT, which in a few left the potential's cell as it was.", "The energies of the metals with a U, and of O₂, F₂ and Cl₂, each have a shift that is fitted to measured formation enthalpies.", "The states at the Fermi level are averaged over about 0.1 eV.", "A label such as Mn1 counts that element's sites, in the structure's order.", "The formation energy is relative to Mn's fitted energy, bcc Nb, black P (measured enthalpies usually start from red P or else from white P, which lies higher) and O₂'s fitted energy.", "r²SCAN+U can choose the wrong magnetic order, or give one to a crystal that really has none."], "caution": "Some of these results are doubtful; see the notes after them.", "structure": {"cell": {"a": 8.211, "c": 21.7}, "sites": [["Mn", "3a", 0, 0, 0], ["Mn", "3a", 0, 0, 0.2114], ["Mn", "3a", 0, 0, 0.5069], ["Nb", "3a", 0, 0, 0.7205], ["P", "9b", 0.0046, 0.2909, 0.606], ["P", "9b", 0.0137, 0.7289, 0.1104], ["O", "9b", 0.0784, 0.2177, 0.2606], ["O", "9b", -0.022, 0.7943, 0.7708], ["O", "9b", 0.0825, 0.218, 0.5551], ["O", "9b", 0.018, 0.821, 0.0489], ["O", "9b", 0.1432, 0.4722, 0.3334], ["O", "9b", 0.1946, 0.7383, 0.829], ["O", "9b", 0.1428, 0.5009, 0.6128], ["O", "9b", 0.2107, 0.7631, 0.1231]], "relaxed_in": "r²SCAN+U (U = 1.7 eV on Mn)", "before_relaxation": {"source": "a calculated one from the Materials Project", "space_group": "R3", "cell": {"a": 8.533, "c": 21.72}, "sites": [["Mn", "3a", 0, 0, 0], ["Mn", "3a", 0, 0, 0.212], ["Mn", "3a", 0, 0, 0.4999], ["Nb", "3a", 0, 0, 0.7164], ["P", "9b", 0.0014, 0.2902, 0.6035], ["P", "9b", 0.0123, 0.7283, 0.1071], ["O", "9b", 0.0257, 0.1901, 0.2659], ["O", "9b", 0.0294, 0.8253, 0.7663], ["O", "9b", 0.0361, 0.2059, 0.5462], ["O", "9b", 0.0398, 0.8368, 0.0475], ["O", "9b", 0.1599, 0.4655, 0.3281], ["O", "9b", 0.1659, 0.697, 0.8316], ["O", "9b", 0.1713, 0.4786, 0.6098], ["O", "9b", 0.1787, 0.7061, 0.1119]]}}, "values": {"formation_energy_eV_per_atom": -2.27, "energy_above_hull_meV_per_atom": 44, "band_gap_eV": 0.0, "states_at_fermi_level_per_eV_per_atom": 0.36, "unenhanced_sommerfeld_coefficient_mJ_per_K2_per_mol_of_atoms": 0.85, "density_g_per_cm3": 3.25, "volume_Å3_per_atom": 12.42, "magnetic_order": "ferrimagnetic", "kind_of_order_is_decided_in_this_method": false, "net_moment_μB_per_formula_unit": 2.0, "dimensions_of_bonding": 3, "is_polar": true, "nearest_neighbours_Å": {"P–O": 1.52, "Mn–O": 1.86, "Nb–O": 1.94}, "neighbours": {"Mn1, Mn2 and Mn3": "6 O at 1.86 to 1.91 Å [MnO₆ octahedron, angles 85 to 98°]", "Nb": "6 O (3 at 1.94 and 3 at 1.96 Å) [NbO₆ octahedron, angles 86 to 94°]", "P1 and P2": "4 O at 1.52 to 1.54 Å", "O1, O3, O4, O6, O7 and O8": "1 P at 1.52 to 1.54 Å and 1 Mn at 1.86 to 1.91 Å (P–O–Mn 138 to 153°)", "O2 and O5": "1 P at 1.54 Å and 1 Nb at 1.94 to 1.96 Å (P–O–Nb 143 to 157°)"}, "lowest_mixture_of_other_formulas": [{"formula": "MnP2O7", "space_group": "P-1", "share_of_atoms": 0.392, "formation_energy_eV_per_atom": -2.249, "structure_is_from": "the Materials Project"}, {"formula": "MnNb3(PO4)6", "space_group": "P1", "share_of_atoms": 0.333, "formation_energy_eV_per_atom": -2.644, "structure_is_from": "the Materials Project"}, {"formula": "MnPO4", "space_group": "P2_1/c", "share_of_atoms": 0.235, "formation_energy_eV_per_atom": -2.34, "structure_is_by_analogy": true}, {"formula": "O2", "share_of_atoms": 0.039}], "energy_above_that_mixture_meV_per_atom": 44}, "notes_on_the_results": {"notes": ["DFT reaches this structure both by itself and after a learned potential has taken the relaxation's first steps. No distortion of lower symmetry was looked for, except any that an order of spins or orbitals brings, so the crystal may be unstable against one.", "The crystal's relaxation moved far from the starting structure.", "Through its 6 O, each Mn shares corners with 6 P. Through its 6 O, Nb shares corners with 6 P. Through its 4 O, each P shares corners with 3 Mn and 1 Nb.", "No other structure of this formula was found to lie lower.", "The magnetic order is undecided, since the lowest states are too close to rank with confidence.", "Occupations of the d shells' natural orbitals, out of 1 for each spin, with U = 1.7 eV on Mn: Mn1, majority 0.99 × 3, 0.44 × 2 and minority 0.29 × 2, 0.14 × 2, 0.13; Mn2, majority 0.99 × 3, 0.44 × 2 and minority 0.31 × 2, 0.14, 0.13 × 2; Mn3, majority 0.99 × 3, 0.47 × 2 and minority 0.29 × 2, 0.13, 0.11 × 2.", "The electrons with a U may settle in several states, and this is the lowest that a search found in this cell.", "Its Fermi level lies less than 0.1 eV below a gap of about 1.8 eV, with 1 hole between them for every 34 atoms. A functional without exact exchange, or a high symmetry, can spread out a carrier that the real crystal traps.", "The crystal comes out as a metal with its U, which suits insulators: a U favours moments, and an order of charges or orbitals that would open a gap can be missed."]}, "run_times": {"relaxation_and_ground_state": ["The learned potential PET-OMat, first guess at the structure, which DFT may not use (34 atoms): 12 s on 4 vCPUs (Intel Xeon).", "r²SCAN+U single point, 44 runs (spin-polarised): from 11 s (34 atoms, 3×3×3 k-mesh, light settings) to 3.3 min (68 atoms, 32 k-points, light settings) on 16 vCPUs (AMD EPYC), summing to 28 min.", "r²SCAN+U single point, 6 runs (34 atoms, 16 k-points, spin-polarised, light settings): 15 to 44 s each on 4 vCPUs (AMD EPYC), summing to 3.4 min.", "r²SCAN+U search for the lowest filling of the orbitals, 3 runs (34 atoms, 9 k-points, spin-polarised, light settings): 43 s to 4.0 min each on 4 vCPUs (AMD EPYC), summing to 7.3 min.", "r²SCAN+U relaxation, 8 runs (spin-polarised): from 36 s (34 atoms, 98 k-points, 6 steps) to 4.0 min (34 atoms, 120 k-points, 9 steps) on 16 vCPUs (AMD EPYC), summing to 17 min.", "r²SCAN+U single point (34 atoms, 4×4×4 k-mesh, light settings): 25 s on 16 vCPUs (AMD EPYC).", "r²SCAN+U single point with band energies, 2 runs (34 atoms, 6×6×6 k-mesh, spin-polarised): 62 s (bands at 37 k-points) and 1.7 min (bands at 90 k-points) on 16 vCPUs (AMD EPYC).", "Together these used 14 vCPU-hours."]}}